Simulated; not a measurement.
{"formula": "ZnInRhO4", "space_group": "Imma", "property": "band gap under pressure", "method": {"name": "r²SCAN, from cells of slightly less and more volume with the shape and atoms relaxed, at 0 K", "program": "dft", "known_error": "In our tests of r²SCAN on nine mostly stiff crystals without moments, the gap's dE/d ln V was on average 1.0 eV from the measured one and its dE/dP 7 meV per GPa, though a soft crystal's error per GPa can be many times that."}, "notes": ["The remaining notes are on the crystal's structure and ground state.", "The gap of an oxide of Zn, Cd, In or tetravalent Sn in r²SCAN is often half the real one."], "values": {"gap_slope_with_pressure_meV_per_GPa": 11.2, "gap_slope_with_log_volume_eV": -1.94, "least_direct_gap_slope_with_log_volume_eV": -1.94, "hydrostatic_bulk_modulus_GPa": 173}, "structure": {"cell": {"a": 6.138, "b": 6.215, "c": 8.686}, "sites": [["Zn", "4e", 0, 0.25, 0.6192], ["In", "4a", 0, 0, 0], ["Rh", "4c", 0.25, 0.25, 0.25], ["O", "8h", 0, 0.0243, 0.2501], ["O", "8i", 0.2402, 0.25, 0.0122]], "relaxed_in": "r²SCAN", "starting_structure": "a calculated one from the Alexandria database"}, "ground_state": {"method": "r²SCAN", "program": "dft", "energy_above_hull_meV_per_atom": 30, "band_gap_eV": 1.11, "magnetic_order": "none"}, "notes_on_the_results": {"notes": ["With 2% less and more volume (steps of 0.02 in ln V), and the shape and atoms relaxed, the pressure changes by +3.63 and −3.29 GPa, which is a bulk modulus of 173 GPa. Each 1% of volume changes a by 0.31%, b by 0.34% and c by 0.35%.", "The r²SCAN gap changes by +40 meV when squeezed and by −38 meV when stretched, so dE/d ln V is −1.94 eV and dE/dP is 11.2 meV per GPa.", "The gap stays direct, so the least direct gap has nearly the same slope."]}, "run_times": {"this_property": ["r²SCAN relaxation in a fixed cell, 6 runs (14 atoms, 6×6×6 k-mesh): from 9 s (2 steps) to 14 s (4 steps) on 16 vCPUs (AMD EPYC), summing to 69 s.", "r²SCAN single point with band energies, 3 runs (14 atoms, 4×4×4 k-mesh, bands at 55 k-points): 13 to 15 s each on 4 vCPUs (AMD EPYC), summing to 42 s.", "Together these used 21 vCPU-minutes."]}}